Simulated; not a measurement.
{"material": "amorphous SiO₂/largely crystalline HfO₂ with an oxide layer of Sr, at 3.6×10¹⁴ cations/cm²", "family": "thinner and thicker dipole layers between amorphous silica and largely crystalline hafnia", "design": {"dopant": "Sr", "codopant": null, "share": 50, "cations": 4}, "added_cations_1e14_per_cm2": {"Sr": 3.63}, "method": "Learned potentials made this structure. NEP89 quenched the two films, and PET-MAD relaxed them, and then, with every mass set to 25 u, melted the middle of the stack at 5000 K, held it at 3200 K for 4.5 ps, cooled it to 1400 K in 9 ps and then to 100 K, and relaxed it. r²SCAN at 500 eV (PAW, Γ point, dipole correction) then relaxed it for up to 12 steps, towards 0.12 eV/Å. Atoms tagged 0 stayed where the potentials put them, and those tagged 2 moved as one body. The undoped stacks' and crystalline oxides' values were calculated beforehand in the DFT code, with the same PAW files. A threshold shift is the vacuum step of a blank, which is the same stack with a layer of HfO₂, less this stack's. The blank's layer has as many cations as this one. What HSE06 adds to the blank is taken from a blank with eight. No cell was tested for whether bonds still join the silica to the hafnia.", "check_against_measurements": "At this dose the method failed its check. With La, Al and Y, mean shifts from the blank were 0.165 V off, where predicting no shift gives 0.166, though the three came out in the measured order. From the stack with no layer, which wasn't the check's zero, they were 0.05 V off. The measured values were interpolated or scaled from other doses, and the other elements and quantities are unchecked at this one. Measured with Sr alone, in other stacks: the most negative of five caps of unknown dose (Kirsch et al., Applied Physics Letters, 2008), whose shifts were 0.25 to 0.6 V in size (Sivasubramani et al., VLSI Symposium 2007).", "limits": "There is no silicon channel, gate metal or fixed charge, and the layer was put at the interface by hand. The potentials have no explicit long-range electrostatics. PET-MAD's energies favour large dipoles more than r²SCAN's do, so it probably exaggerates differences between layers. The slab's free faces can set its gap. The melt's height is fixed by an assumed volume for each oxide, which the added thickness mostly repeats.", "note": "This is one small glass. Its step scatters from glass to glass by 0.6 to 1.2 V, depending on the layer, so only the mean of many is a prediction. A state's shares are as the DFT code divides it among the atoms, and another division would give other shares.", "zero_of_the_shifts": "The blank only adds HfO₂ to HfO₂, which should shift nothing, yet its vacuum step lies 0.21 ± 0.05 V from that of the stack with no layer, for an unknown cause. So the zero of these shifts is unsure by about that much, and those from the blank were mostly more negative than the measured ones.", "threshold_shift_of_all_cells_V": {"mean": -0.639, "standard_error": 0.076, "cells": 128, "mean_from_the_stack_with_no_layer": -0.425}, "r2SCAN": {"vacuum_step_hafnia_less_silica_eV": -1.42, "slab_gap_eV": 3.951, "highest_filled_state_shares": {"O": 0.94, "Si": 0.04, "Hf": 0.01, "Sr": 0.01}, "lowest_empty_state_shares": {"O": 0.39, "Si": 0.0, "Hf": 0.61, "Sr": 0.0}, "threshold_shift_V": 0.907, "largest_force_left_eV_per_angstrom": 0.134, "dopants": {"Sr": {"effective_coordination_number": 4.33, "oxygen_bond_angstrom": 2.457, "share_of_its_oxygens_on_Si": 0.53, "share_of_its_oxygens_on_Hf": 0.59}}, "Si_O_Si_bridges": 44, "oxygens_on_one_Si": 8, "O_O_bonds": 0}, "structure_from_the_learned_potentials": {"cell_angstrom": [10.5, 10.5, 28.0], "elements": "O O O Si O O Si O O Si Si Si O O Si Si O Si O Si O Si Si Si O O Si O Si O O O Si Si O O Si O O Si O O Si O O O O O O O O O O Si O Si Si O O Si O O O O O O O O Si O O O O Hf Hf O O O O O O O O Hf Hf O O Hf O O O Hf O O O O Hf Hf O O O O Hf O Hf O O O Hf O Hf Hf O O O O O Hf Hf Hf O O O Hf Hf O O Hf O Hf O O O Hf O Hf O O O O Hf O Hf O O Sr Sr O Sr Sr O O", "tags": "01101111001111000100001000001101110101111011110100001100111001111000101021211221222121121211111111222211122221221211122112212211122222112112221111111111", "positions_angstrom": [[9.99, 1.163, 5.449], [1.466, 2.774, 13.961], [6.471, 9.398, 12.991], [6.334, 0.602, 7.239], [10.231, 8.426, 9.41], [10.368, 4.57, 12.689], [7.026, 2.844, 11.312], [9.786, 8.221, 11.967], [8.33, 4.993, 7.941], [7.31, 4.896, 9.206], [1.0, 2.98, 8.892], [4.382, 8.867, 9.88], [8.425, 10.016, 10.667], [0.102, 3.914, 9.912], [10.016, 8.405, 7.83], [2.273, 7.023, 7.059], [2.165, 5.665, 6.161], [0.717, 4.595, 11.258], [5.89, 4.426, 8.525], [10.462, 2.546, 6.238], [2.137, 4.033, 8.23], [7.879, 7.685, 6.016], [0.068, 3.719, 14.114], [8.198, 4.75, 6.325], [9.816, 9.944, 7.329], [5.176, 10.099, 6.687], [4.969, 8.501, 6.909], [7.59, 0.715, 6.22], [4.576, 4.642, 12.259], [7.23, 6.172, 10.102], [8.616, 7.689, 7.453], [0.08, 4.555, 15.476], [2.472, 2.644, 12.676], [9.9, 9.241, 10.772], [2.608, 6.528, 8.584], [7.798, 3.558, 10.102], [9.007, 10.452, 6.004], [9.514, 2.547, 14.482], [3.886, 3.314, 13.033], [6.929, 10.48, 10.217], [2.663, 1.116, 12.085], [3.49, 7.952, 6.464], [7.45, 9.359, 14.265], [1.417, 6.024, 10.917], [0.684, 10.276, 10.955], [6.89, 2.135, 15.078], [8.546, 9.016, 5.252], [7.908, 2.387, 12.586], [6.987, 0.029, 8.604], [0.841, 7.789, 7.108], [8.214, 6.169, 5.482], [1.482, 3.083, 5.877], [3.622, 7.682, 10.691], [8.125, 1.795, 14.082], [6.249, 7.796, 6.171], [5.566, 3.624, 7.126], [2.889, 6.308, 10.195], [3.277, 8.612, 14.264], [1.794, 1.747, 9.604], [2.477, 4.132, 6.645], [10.492, 2.224, 7.821], [5.985, 3.966, 11.862], [8.321, 8.032, 14.352], [3.261, 10.089, 9.936], [5.739, 9.405, 10.594], [5.664, 2.043, 7.439], [4.088, 3.887, 6.498], [4.992, 8.235, 8.498], [2.082, 0.51, 10.6], [6.736, 4.058, 6.078], [3.858, 5.153, 10.864], [9.41, 3.754, 5.895], [3.662, 0.41, 20.734], [9.292, 0.42, 18.578], [2.25, 5.666, 21.219], [5.285, 3.675, 17.433], [2.64, 0.045, 16.958], [8.871, 2.168, 22.699], [8.873, 9.164, 22.7], [2.454, 5.723, 19.081], [1.135, 0.417, 20.934], [6.386, 3.918, 20.934], [0.813, 9.167, 22.746], [6.416, 5.587, 17.528], [10.167, 0.416, 22.326], [7.82, 4.072, 17.07], [10.435, 7.58, 16.8], [2.251, 9.166, 21.22], [4.662, 5.852, 13.333], [8.872, 5.668, 22.701], [6.41, 1.408, 10.804], [9.072, 3.892, 18.675], [7.667, 2.248, 19.056], [7.89, 0.479, 17.16], [7.773, 5.67, 19.134], [8.427, 0.206, 14.168], [3.804, 7.288, 18.571], [6.747, 2.241, 17.103], [8.914, 7.411, 20.742], [3.621, 9.164, 22.692], [8.915, 0.412, 20.743], [0.812, 2.167, 22.747], [1.19, 9.094, 17.49], [2.5, 9.089, 19.117], [9.103, 7.381, 18.529], [6.387, 0.419, 20.934], [3.661, 3.914, 20.736], [1.133, 3.916, 20.931], [4.914, 7.416, 22.321], [10.217, 5.526, 18.276], [7.502, 9.168, 21.227], [2.249, 2.168, 21.219], [7.83, 9.22, 19.087], [6.06, 2.167, 22.747], [4.964, 8.964, 18.508], [5.382, 0.81, 17.59], [4.922, 6.646, 16.571], [4.914, 0.416, 22.32], [10.167, 3.916, 22.325], [1.183, 5.758, 16.758], [2.899, 2.145, 18.973], [1.136, 7.416, 20.933], [6.388, 7.418, 20.936], [3.64, 4.039, 18.586], [4.914, 3.916, 22.32], [6.061, 5.666, 22.748], [2.504, 7.444, 17.009], [3.717, 6.887, 14.877], [1.901, 6.187, 14.845], [7.501, 2.168, 21.226], [3.619, 2.165, 22.69], [3.621, 5.668, 22.691], [0.814, 5.665, 22.746], [10.166, 7.416, 22.325], [10.225, 2.29, 18.457], [6.602, 9.384, 17.438], [3.663, 7.412, 20.734], [5.033, 5.699, 18.972], [10.309, 9.052, 18.969], [8.912, 3.915, 20.743], [7.502, 5.667, 21.228], [6.061, 9.169, 22.747], [3.741, 0.274, 18.57], [7.463, 7.423, 17.296], [6.331, 9.504, 15.479], [7.381, 7.365, 12.03], [1.263, 2.056, 16.562], [1.885, 3.533, 11.518], [0.175, 7.902, 14.096], [4.593, 10.46, 13.878], [10.492, 0.074, 16.952], [2.415, 4.18, 17.022]]}, "structure_after_r2SCAN": {"cell_angstrom": [10.5, 10.5, 28.0], "elements": "O O O Si O O Si O O Si Si Si O O Si Si O Si O Si O Si Si Si O O Si O Si O O O Si Si O O Si O O Si O O Si O O O O O O O O O O Si O Si Si O O Si O O O O O O O O Si O O O O Hf Hf O O O O O O O O Hf Hf O O Hf O O O Hf O O O O Hf Hf O O O O Hf O Hf O O O Hf O Hf Hf O O O O O Hf Hf Hf O O O Hf Hf O O Hf O Hf O O O Hf O Hf O O O O Hf O Hf O O Sr Sr O Sr Sr O O", "tags": "01101111001111000100001000001101110101111011110100001100111001111000101021211221222121121211111111222211122221221211122112212211122222112112221111111111", "positions_angstrom": [[9.99, 1.163, 5.449], [1.773, 2.727, 13.821], [6.993, 8.975, 12.734], [6.334, 0.602, 7.239], [10.313, 8.407, 9.384], [10.622, 4.571, 12.704], [7.27, 2.8, 11.222], [9.9, 8.127, 11.889], [8.33, 4.993, 7.941], [7.31, 4.896, 9.206], [1.011, 2.969, 8.884], [4.406, 8.876, 9.866], [8.55, 10.026, 10.559], [0.16, 3.899, 9.949], [10.016, 8.405, 7.83], [2.273, 7.023, 7.059], [2.165, 5.665, 6.161], [0.893, 4.565, 11.237], [5.89, 4.426, 8.525], [10.462, 2.546, 6.238], [2.137, 4.033, 8.23], [7.879, 7.685, 6.016], [0.414, 3.68, 14.083], [8.198, 4.75, 6.325], [9.816, 9.944, 7.329], [5.176, 10.099, 6.687], [4.969, 8.501, 6.909], [7.59, 0.715, 6.22], [4.845, 4.64, 12.126], [7.263, 6.117, 10.175], [8.616, 7.689, 7.453], [0.612, 4.448, 15.468], [2.731, 2.616, 12.511], [9.97, 9.203, 10.745], [2.608, 6.528, 8.584], [7.856, 3.47, 9.905], [9.007, 10.452, 6.004], [9.83, 2.534, 14.395], [4.132, 3.31, 12.852], [7.018, 10.424, 10.217], [2.856, 1.088, 11.926], [3.49, 7.952, 6.464], [7.952, 9.28, 13.992], [1.578, 6.001, 10.933], [0.771, 10.227, 10.986], [7.258, 2.103, 14.74], [8.546, 9.016, 5.252], [8.394, 2.484, 12.335], [6.987, 0.029, 8.604], [0.841, 7.789, 7.108], [8.214, 6.169, 5.482], [1.482, 3.083, 5.877], [3.67, 7.695, 10.694], [8.524, 1.778, 13.795], [6.249, 7.796, 6.171], [5.566, 3.624, 7.126], [3.011, 6.3, 10.166], [3.697, 8.649, 13.91], [1.79, 1.703, 9.542], [2.477, 4.132, 6.645], [10.492, 2.224, 7.821], [6.264, 3.925, 11.819], [8.902, 8.068, 14.375], [3.255, 10.05, 9.797], [5.694, 9.513, 10.623], [5.664, 2.043, 7.439], [4.088, 3.887, 6.498], [4.992, 8.235, 8.498], [2.13, 0.477, 10.522], [6.736, 4.058, 6.078], [4.051, 5.167, 10.778], [9.41, 3.754, 5.895], [4.346, 0.485, 20.373], [9.936, 0.514, 18.208], [2.933, 5.742, 20.858], [5.937, 3.745, 17.112], [3.325, 0.084, 16.624], [9.554, 2.243, 22.338], [9.556, 9.239, 22.339], [3.1, 5.81, 18.7], [1.818, 0.492, 20.573], [7.069, 3.993, 20.573], [1.496, 9.243, 22.385], [7.053, 5.663, 17.19], [10.85, 0.491, 21.965], [8.444, 4.139, 16.702], [11.07, 7.641, 16.518], [2.934, 9.242, 20.859], [5.061, 5.837, 13.188], [9.555, 5.743, 22.34], [6.576, 1.332, 10.951], [9.715, 3.967, 18.3], [8.346, 2.312, 18.69], [8.55, 0.554, 16.758], [8.417, 5.725, 18.777], [8.797, 0.192, 13.698], [4.478, 7.362, 18.212], [7.37, 2.309, 16.76], [9.598, 7.486, 20.381], [4.304, 9.24, 22.331], [9.598, 0.487, 20.382], [1.496, 2.243, 22.386], [1.833, 9.173, 17.154], [3.158, 9.143, 18.762], [9.74, 7.479, 18.197], [7.07, 0.494, 20.573], [4.345, 3.989, 20.375], [1.817, 3.992, 20.57], [5.598, 7.492, 21.96], [10.864, 5.625, 18.046], [8.186, 9.243, 20.866], [2.932, 2.243, 20.858], [8.494, 9.325, 18.724], [6.744, 2.242, 22.386], [5.623, 9.033, 18.175], [6.074, 0.888, 17.354], [5.544, 6.725, 16.25], [5.597, 0.491, 21.959], [10.85, 3.991, 21.964], [1.796, 5.803, 16.538], [3.553, 2.221, 18.6], [1.819, 7.491, 20.572], [7.071, 7.493, 20.575], [4.312, 4.117, 18.234], [5.598, 3.992, 21.959], [6.744, 5.741, 22.387], [3.152, 7.511, 16.638], [4.145, 6.979, 14.667], [2.329, 6.236, 14.578], [8.184, 2.243, 20.865], [4.303, 2.24, 22.329], [4.305, 5.743, 22.33], [1.498, 5.741, 22.385], [10.85, 7.491, 21.964], [10.887, 2.374, 18.124], [7.238, 9.472, 17.084], [4.347, 7.488, 20.374], [5.691, 5.778, 18.648], [10.967, 9.162, 18.632], [9.595, 3.99, 20.382], [8.185, 5.743, 20.867], [6.744, 9.244, 22.386], [4.406, 0.327, 18.233], [8.081, 7.505, 17.002], [6.809, 9.607, 15.148], [7.823, 6.798, 12.283], [2.018, 2.129, 16.346], [2.083, 3.507, 11.388], [0.736, 8.066, 13.837], [5.144, 10.345, 13.292], [11.163, 0.162, 16.598], [3.134, 4.294, 16.648]]}, "run_times": ["melt and quench of 2 cells with the learned potential PET-MAD, 64 runs (152 atoms): 2,214 to 6,472 s each on 4 vCPUs (AMD EPYC, Intel Xeon).", "r²SCAN relaxation, 128 runs (152 atoms): 79 to 532 s each on 16 vCPUs (AMD EPYC, Intel Xeon).", "HSE06 single point, 4 runs (152 atoms): 392 to 471 s each on 16 vCPUs (AMD EPYC)."]}